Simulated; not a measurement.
{"kind": "a ferroelectric domain wall in a random alloy", "material": "Al₀.₂₅₀Ga₀.₇₅₀N", "phase": "wurtzite (P6₃mc), whose non-polar parent has flat hexagonal layers. That phase is assumed, and needn't be the stable one, nor switch in practice", "condition": "on its own relaxed lattice", "wall": "180° wall on (10-10), the zigzag inversion boundary IDB*", "method": "Plane-wave PAW DFT at 0 K, with no applied field and no zero-point energy, in the DFT code, whose builds are named with the runs below. The main method is r²SCAN+rVV10, on whose forces the structures were relaxed. The periodic cell has 216 sites and two walls, and is 25 Å long. It holds one random arrangement (number 3), with the guests spread evenly over the planes, and its lattice is the single domain's, relaxed in the host's shape. The wall's energy is the mean of four walls, from two cells in which the domains have changed places, so that the alloy's local preference for either domain cancels. One wall was then put at four places, 2.7 Å apart, which climbing elastic bands join, with the wall held flat, so that all the rows of atoms in one plane reverse together. A wall that moves row by row meets lower barriers. The learned potential PET-MAD proposed starts and steps. It relaxed 6 shaken copies of each single domain, 11 of each place of the wall and several starting paths for each band, and DFT tried the lowest. A copy of a single domain in which a row had reversed wasn't counted, though in a rich alloy one can be lower. The values in r²SCAN, PBEsol, LDA and HSE06 are single points on the main method's structures, stretched as each one's lattice of the pure host is, which tend to agree better than separate relaxations would. In a rich alloy the pure host's stretch leaves the other methods under stress. The DFT code's energies are on a shifted 2×2×1 k-mesh, at a cutoff of 540 eV (510 in HSE06). Its search for lower electronic states was on for each of those points, which were closed shells, without spin.", "numerical_checks": "One arrangement in a small cell is only a sample. Along one series of AlScN the wall's energy strayed from a smooth trend by up to about 20%. Barriers hold only for the cell that is named, since in AlN eight lone defects' effects on one changed by 100% of their mean size, on average, in a cell of twice the area.", "series": ["The 180° wall on (10-10), the zigzag inversion boundary IDB*, in AlN alloyed with Ga, in arrangement 3, changing the share of its Al that is replaced", "The 180° wall on (10-10), the zigzag inversion boundary IDB*, in AlN with about 75% of its Al replaced, in arrangement 3, changing the guests"], "lab_check": "No measured barrier or binding energy was found, nor any directly measured wall energy, so those are unchecked. The main method met five of six marks on walls' structure and gap, which were set beforehand. At GaN's (10-10) wall one domain's Ga layers lie 7.5 pm along c from the other's N layers, against a measured 8 ± 1 (7% less), and the wall expands by 4.7 pm, against 0 ± 4, which is the miss (1.7% of the planes' spacing; Labat et al., doi:10.1021/acsnano.5b03857). That plane is lower than (11-20), as is seen. The gap there is unchanged within 0.4%, where luminescence suggests a fall of 0.55% (arXiv:1607.04036). That met its mark only barely, so small changes of a gap shouldn't be trusted. In GaN with 31% Sc, the steps between facing columns are 2% larger for the metals, and 15% smaller for N, than those imaged in a film that its authors modelled at that share (arXiv:2312.08645).", "wall_energy_mJ_per_m2": {"r²SCAN+rVV10": 334, "r²SCAN": 317, "PBEsol": 314, "LDA": 334, "HSE06": 311}, "mean_barrier_of_the_three_steps_in_both_directions_mJ_per_m2": {"r²SCAN+rVV10": 581, "r²SCAN": 579, "PBEsol": 540, "LDA": 569, "HSE06": 581}, "agreement": "The methods agree on the sign of the wall's energy, and span 7% of the largest value. The methods agree on the sign of the mean barrier to one step of the wall, and span 7% of the largest value.", "frame": "The wall lies in the xy plane, with the domain A above it and B below, and a step moves it upwards, so that B grows. From the non-polar parent, A's cations are shifted against its anions towards +x, and B's towards −x, and at a 90° wall both towards +z as well. A row is a line of atoms along x.", "steps": [{"band": 1, "cations_in_the_rows_that_reverse": {"Ga": 9, "Al": 3}, "barrier_upwards_and_downwards_eV": {"r²SCAN+rVV10": [3.461, 3.411], "r²SCAN": [3.453, 3.406], "PBEsol": [3.241, 3.196], "LDA": [3.361, 3.324], "HSE06": [3.458, 3.417]}}, {"band": 2, "cations_in_the_rows_that_reverse": {"Ga": 9, "Al": 3}, "barrier_upwards_and_downwards_eV": {"r²SCAN+rVV10": [3.571, 3.636], "r²SCAN": [3.567, 3.63], "PBEsol": [3.323, 3.382], "LDA": [3.447, 3.491], "HSE06": [3.572, 3.626]}}, {"band": 3, "cations_in_the_rows_that_reverse": {"Ga": 9, "Al": 3}, "barrier_upwards_and_downwards_eV": {"r²SCAN+rVV10": [3.551, 3.518], "r²SCAN": [3.542, 3.511], "PBEsol": [3.325, 3.296], "LDA": [3.438, 3.418], "HSE06": [3.536, 3.512]}}], "in_r²SCAN+rVV10": {"lattice_Å": {"a": 3.157, "c": 5.13}, "shift_between_the_domains_as_a_share_of_the_pure_host's": 1.068, "wall's_area_in_the_cell_Å2": 97.2, "pure_host's_wall_energy_mJ_per_m2": 257, "bonds_and_charges": {"about": "An ion's neighbours are the counter-ions within 1.27 times the mean of its three shortest bonds.", "in_a_single_domain": {"Ga": {"ions_by_number_of_neighbours": {"4": 81}, "shortest_mean_longest_bond_Å": [1.931, 1.943, 1.962], "least_and_most_Bader_charge": [1.66, 1.67]}, "N": {"least_and_most_Bader_charge": [-2.28, -1.67]}, "Al": {"ions_by_number_of_neighbours": {"4": 27}, "shortest_mean_longest_bond_Å": [1.882, 1.892, 1.905], "least_and_most_Bader_charge": [2.5, 2.5]}}, "within_2.9_Å_of_the_walls": {"Ga": {"ions_by_number_of_neighbours": {"4": 36}, "shortest_mean_longest_bond_Å": [1.912, 1.936, 2.0], "least_and_most_Bader_charge": [1.66, 1.69]}, "N": {"least_and_most_Bader_charge": [-2.3, -1.67]}, "Al": {"ions_by_number_of_neighbours": {"4": 12}, "shortest_mean_longest_bond_Å": [1.87, 1.888, 1.917], "least_and_most_Bader_charge": [2.5, 2.5]}}}}, "gap_on_the_k-mesh,_which_misses_Γ,_in_a_single_domain_and_with_the_walls_eV": {"r²SCAN+rVV10": [3.74, 3.75], "HSE06": [4.61, 4.62]}, "structure_in_r²SCAN+rVV10": {"about": "The atoms within 2.9 Å of the plane where the domains were joined, in Å.", "cell": [[10.261, 0.0, 0.0], [0.0, 9.471, 0.0], [-0.039, 1.578, 24.695]], "atoms": ["Ga -0.359 6.303 -1.838", "N 2.863 6.272 -1.826", "Ga -0.371 -0.003 -1.848", "N 2.886 -0.006 -1.861", "Ga -0.358 3.166 -1.845", "N 2.808 3.198 -1.825", "Al 4.753 6.326 -1.824", "N 7.966 6.318 -1.846", "Al 4.770 -0.013 -1.822", "N 7.951 -0.006 -1.839", "Ga 4.752 3.154 -1.818", "N 7.963 3.153 -1.841", "Ga 2.246 7.886 -0.973", "N 0.267 7.892 -0.973", "Ga 2.235 1.571 -0.976", "N 0.258 1.575 -0.972", "Al 2.208 4.743 -0.955", "N 0.292 4.734 -0.936", "Ga 7.322 7.886 -0.955", "N 5.321 7.890 -0.938", "Ga 7.330 1.577 -0.955", "N 5.335 1.537 -0.926", "Ga 7.336 4.737 -0.970", "N 5.359 4.774 -0.976", "Ga 0.330 7.890 0.967", "N 2.304 7.898 0.964", "Ga 0.327 1.579 0.965", "N 2.302 1.566 0.962", "Al 0.359 4.734 0.949", "N 2.276 4.739 0.934", "Al 5.457 7.903 0.958", "N 7.368 7.884 0.983", "Al 5.464 1.562 0.963", "N 7.373 1.584 0.983", "Ga 5.449 4.738 0.968", "N 7.419 4.735 0.958", "Ga 2.948 9.469 1.847", "N -0.308 9.471 1.853", "Ga 2.918 3.160 1.827", "N -0.267 3.196 1.817", "Ga 2.917 6.310 1.843", "N -0.266 6.272 1.821", "Ga 8.014 9.470 1.855", "N 4.900 9.471 1.852", "Ga 8.051 3.161 1.841", "N 4.857 3.116 1.823", "Ga 8.050 6.307 1.845", "N 4.855 6.352 1.827"]}, "run_times": ["r²SCAN+rVV10 relaxation of the unit cell, with starts or steps proposed by the learned potential PET-MAD, and its Berry phases (4 atoms): 26 s on 8 vCPUs (AMD EPYC).", "r²SCAN+rVV10 relaxations and elastic bands of a clean wall in the DFT code, with starts or steps proposed by the learned potential PET-MAD (36 atoms): 259 s on 8 vCPUs (AMD EPYC).", "r²SCAN+rVV10 single points, with a search for lower electronic states (36 atoms): 39 s on 8 vCPUs (AMD EPYC).", "r²SCAN+rVV10 relaxations of the alloy's two single domains, in the DFT code, with starts or steps proposed by the learned potential PET-MAD (216 atoms): 445 s on 16 vCPUs (AMD EPYC).", "r²SCAN+rVV10 relaxations of the alloy with the wall at one place, in the DFT code, with starts or steps proposed by the learned potential PET-MAD, 5 runs (216 atoms): 257 to 487 s each on 16 vCPUs (AMD EPYC, Intel Xeon).", "r²SCAN+rVV10 elastic bands of one step of the wall, in the DFT code, with starts or steps proposed by the learned potential PET-MAD, 3 runs (216 atoms): 1,262 to 1,738 s each on 16 vCPUs (AMD EPYC).", "r²SCAN+rVV10 single points, with a search for lower electronic states (216 atoms): 832 s on 16 vCPUs (AMD EPYC).", "r²SCAN relaxation of the unit cell, with starts or steps proposed by the learned potential PET-MAD, and its Berry phases (4 atoms): 22 s on 8 vCPUs (AMD EPYC).", "r²SCAN single points, with a search for lower electronic states (216 atoms): 758 s on 16 vCPUs (Intel Xeon).", "PBEsol relaxation of the unit cell, with starts or steps proposed by the learned potential PET-MAD, and its Berry phases (4 atoms): 20 s on 8 vCPUs (AMD EPYC).", "PBEsol single points, with a search for lower electronic states (216 atoms): 452 s on 16 vCPUs (AMD EPYC).", "LDA relaxation of the unit cell, with starts or steps proposed by the learned potential PET-MAD, and its Berry phases (4 atoms): 17 s on 8 vCPUs (AMD EPYC).", "LDA single points, with a search for lower electronic states (216 atoms): 446 s on 16 vCPUs (AMD EPYC).", "HSE06 relaxation of the unit cell, with starts or steps proposed by the learned potential PET-MAD (4 atoms): 19 s on 8 vCPUs (AMD EPYC).", "HSE06 single points, with a search for lower electronic states (216 atoms): 190 s on one H200."]}